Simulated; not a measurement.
{"material": "amorphous SiO₂/largely crystalline HfO₂ with an oxide layer of 75% Lu and 25% Rb", "family": "dipole layers between amorphous silica and largely crystalline hafnia", "design": {"dopant": "Rb", "codopant": "Lu", "share": 75}, "added_cations_1e14_per_cm2": {"Lu": 5.44, "Rb": 1.81}, "method": "Learned potentials made this structure. NEP89 quenched the two films, and PET-MAD relaxed them, and then, with every mass set to 25 u, melted the middle of the stack at 5000 K, held it at 3200 K for 4.5 ps, cooled it to 1400 K in 9 ps and then to 100 K, and relaxed it. r²SCAN at 500 eV (PAW, Γ point, dipole correction) then relaxed it for up to 12 steps, towards 0.12 eV/Å. Atoms tagged 0 stayed where the potentials put them, and those tagged 2 moved as one body. The undoped stacks' and crystalline oxides' values were calculated beforehand in the DFT code, with the same PAW files. A threshold shift is the vacuum step of a blank, which is the same stack with a layer of HfO₂, less this stack's.", "check_against_measurements": "This method missed its check: for six elements, differences between mean shifts were 0.32 V off, where 0.25 was allowed and predicting no change gives 0.44. That supports a large change's direction, and not its size. The other quantities are unchecked. No measured shift was compared for Lu. No measured shift was compared for Rb.", "limits": "There is no silicon channel, gate metal or fixed charge, and the layer was put at the interface by hand. The potentials have no explicit long-range electrostatics. PET-MAD's energies favour large dipoles more than r²SCAN's do, so it probably exaggerates differences between layers. The slab's free faces can set its gap. The melt's height is fixed by an assumed volume for each oxide, which the added thickness mostly repeats.", "note": "This is one small glass. Its step scatters from glass to glass by 0.6 to 1.2 V, depending on the layer, so only the mean of many is a prediction. A state's shares are as the DFT code divides it among the atoms, and another division would give other shares.", "zero_of_the_shifts": "The blank only adds HfO₂ to HfO₂, which should shift nothing, yet its vacuum step lies 0.26 ± 0.05 V from that of the stack with no layer, for an unknown cause. So the zero of these shifts is unsure by about that much, and those from the blank were mostly more negative than the measured ones.", "threshold_shift_of_all_cells_V": {"mean": -0.663, "standard_error": 0.092, "cells": 127, "mean_from_the_stack_with_no_layer": -0.401}, "r2SCAN": {"vacuum_step_hafnia_less_silica_eV": -0.302, "slab_gap_eV": 4.13, "highest_filled_state_shares": {"Si": 0.01, "O": 0.92, "Hf": 0.03, "Lu": 0.04, "Rb": 0.0}, "lowest_empty_state_shares": {"Si": 0.0, "O": 0.39, "Hf": 0.61, "Lu": 0.0, "Rb": 0.0}, "threshold_shift_V": -1.84, "largest_force_left_eV_per_angstrom": 0.118, "dopants": {"Lu": {"effective_coordination_number": 5.52, "oxygen_bond_angstrom": 2.207, "share_of_its_oxygens_on_Si": 0.46, "share_of_its_oxygens_on_Hf": 0.62}, "Rb": {"effective_coordination_number": 6.32, "oxygen_bond_angstrom": 2.992, "share_of_its_oxygens_on_Si": 0.92, "share_of_its_oxygens_on_Hf": 0.08}}, "Si_O_Si_bridges": 41, "oxygens_on_one_Si": 14, "O_O_bonds": 0}, "structure_from_the_learned_potentials": {"cell_angstrom": [10.5, 10.5, 29.0], "elements": "Si Si O O O Si O Si Si O O Si O O Si O O O O O O Si O O Si Si Si Si O O O Si O O O O Si O Si O O O O O Si O O O Si O O Si O Si O O Si O O O Si O Si O O O O O Si O Si O Hf O Hf O O O O O O O O O Hf Hf Hf Hf O O O O O O O Hf Hf Hf O O O O O Hf Hf O O O O Hf O Hf O O O Hf O Hf Hf O Hf O O Hf O O O O Hf Hf Hf O Hf O O O O O Hf O Hf O O O O Lu Lu Lu O Lu O O O Lu Lu O O O O Rb Rb O", "tags": "110100111011100001001011010000100110001000000011011111000101111100111011111111111121212121222112112221222221222212122122121212212121112121111222111111111111111111", "positions_angstrom": [[8.218, 4.399, 13.093], [5.631, 7.474, 9.486], [6.332, 1.3, 5.227], [2.058, 0.601, 15.919], [5.314, 8.679, 8.434], [4.929, 1.329, 6.081], [4.728, 1.86, 12.141], [7.181, 3.472, 10.304], [1.99, 4.063, 13.07], [9.841, 3.925, 6.954], [5.53, 3.756, 10.492], [9.239, 1.847, 14.573], [2.006, 5.193, 9.786], [1.359, 10.039, 5.474], [8.41, 9.022, 7.421], [3.289, 8.158, 5.654], [5.456, 6.79, 6.45], [7.852, 4.28, 11.528], [3.045, 9.826, 7.666], [9.927, 9.384, 6.992], [4.372, 6.581, 10.043], [8.284, 3.799, 7.416], [3.03, 2.792, 10.212], [7.937, 7.945, 13.82], [10.483, 0.13, 6.119], [9.19, 7.35, 12.926], [7.74, 1.018, 6.001], [6.879, 6.454, 7.145], [4.402, 2.863, 6.161], [0.426, 1.409, 6.989], [1.058, 3.617, 11.678], [3.821, 6.833, 6.433], [3.861, 0.31, 5.39], [3.508, 4.155, 12.358], [1.973, 2.851, 14.169], [8.003, 7.577, 6.816], [0.567, 2.962, 7.38], [3.082, 6.84, 7.911], [1.612, 3.623, 10.142], [7.867, 2.301, 6.988], [8.279, 9.181, 9.013], [9.19, 0.723, 5.248], [6.716, 6.516, 8.764], [3.444, 5.372, 5.806], [4.472, 10.071, 8.44], [1.948, 3.514, 6.806], [9.227, 2.341, 16.095], [4.305, 10.49, 9.942], [2.856, 9.693, 6.036], [8.086, 10.205, 18.783], [7.328, 1.897, 10.385], [3.342, 5.756, 9.061], [6.418, 8.185, 10.696], [5.896, 4.708, 15.258], [8.104, 3.951, 9.007], [0.556, 2.949, 8.998], [3.469, 4.04, 6.756], [0.109, 1.066, 14.118], [7.447, 10.14, 6.783], [9.079, 3.1, 13.517], [4.224, 3.184, 11.283], [2.689, 0.546, 13.378], [1.695, 1.261, 14.526], [9.085, 5.743, 13.246], [3.98, 4.497, 8.261], [5.157, 0.792, 7.614], [5.023, 9.925, 12.646], [7.868, 9.958, 11.603], [4.294, 0.718, 13.332], [7.414, 4.981, 6.72], [7.996, 8.703, 10.61], [8.976, 7.618, 11.288], [7.646, 6.524, 19.644], [1.028, 7.907, 18.0], [7.723, 1.401, 19.703], [4.443, 5.301, 14.964], [9.447, 7.86, 16.118], [7.525, 7.702, 18.028], [5.229, 0.573, 17.723], [4.469, 8.222, 17.891], [6.536, 5.763, 16.388], [9.579, 2.285, 20.01], [2.563, 9.586, 23.764], [7.081, 9.579, 16.318], [2.561, 2.902, 22.239], [2.512, 4.151, 18.596], [6.061, 8.151, 22.245], [7.502, 7.564, 15.935], [4.312, 6.748, 21.759], [8.214, 4.886, 18.611], [9.563, 9.582, 23.769], [7.811, 9.27, 21.952], [2.561, 1.526, 23.711], [9.539, 7.578, 19.949], [4.309, 3.133, 18.302], [4.314, 0.237, 23.336], [6.177, 9.403, 18.451], [9.735, 3.841, 17.505], [2.562, 6.776, 23.714], [0.812, 9.269, 21.949], [0.814, 6.749, 21.758], [5.584, 7.971, 15.068], [0.811, 4.02, 21.946], [6.062, 2.903, 22.239], [7.813, 0.235, 23.337], [2.559, 4.334, 23.766], [7.81, 6.75, 21.758], [3.67, 5.73, 17.756], [4.31, 1.498, 21.755], [7.812, 5.486, 23.338], [0.814, 1.498, 21.753], [9.562, 2.902, 22.239], [1.025, 2.769, 17.979], [6.063, 4.331, 23.768], [7.55, 2.443, 17.981], [4.311, 5.486, 23.34], [7.813, 1.498, 21.754], [4.18, 6.963, 16.118], [0.812, 5.485, 23.337], [9.562, 6.773, 23.712], [0.945, 1.425, 19.484], [4.312, 4.02, 21.951], [5.942, 3.375, 16.174], [9.562, 8.152, 22.243], [5.949, 0.186, 20.051], [4.315, 9.272, 21.948], [9.562, 1.522, 23.708], [5.85, 5.507, 19.506], [2.563, 8.152, 22.242], [4.396, 1.439, 19.515], [0.813, 0.237, 23.335], [6.034, 7.962, 20.094], [4.209, 6.827, 19.538], [0.372, 10.48, 18.287], [6.061, 9.58, 23.773], [6.142, 2.792, 20.072], [9.562, 4.332, 23.766], [2.555, 2.721, 20.124], [6.208, 3.957, 18.238], [0.6, 5.116, 18.617], [1.003, 6.779, 19.63], [6.063, 1.52, 23.706], [7.812, 4.02, 21.949], [6.059, 6.771, 23.714], [2.489, 7.769, 15.673], [6.672, 9.655, 14.001], [6.023, 0.404, 10.973], [0.61, 6.68, 15.215], [2.771, 0.335, 19.172], [9.578, 8.841, 18.016], [2.681, 5.482, 20.057], [1.592, 5.437, 13.708], [7.929, 0.9, 14.372], [2.291, 9.626, 17.438], [6.653, 1.334, 16.226], [5.154, 0.896, 14.666], [6.843, 4.514, 13.956], [0.1, 7.832, 13.442], [10.068, 5.032, 16.107], [2.815, 7.823, 12.566], [9.963, 1.201, 11.25], [2.624, 8.01, 20.135]]}, "structure_after_r2SCAN": {"cell_angstrom": [10.5, 10.5, 29.0], "elements": "Si Si O O O Si O Si Si O O Si O O Si O O O O O O Si O O Si Si Si Si O O O Si O O O O Si O Si O O O O O Si O O O Si O O Si O Si O O Si O O O Si O Si O O O O O Si O Si O Hf O Hf O O O O O O O O O Hf Hf Hf Hf O O O O O O O Hf Hf Hf O O O O O Hf Hf O O O O Hf O Hf O O O Hf O Hf Hf O Hf O O Hf O O O O Hf Hf Hf O Hf O O O O O Hf O Hf O O O O Lu Lu Lu O Lu O O O Lu Lu O O O O Rb Rb O", "tags": "110100111011100001001011010000100110001000000011011111000101111100111011111111111121212121222112112221222221222212122122121212212121112121111222111111111111111111", "positions_angstrom": [[8.5, 4.512, 12.975], [5.653, 7.478, 9.495], [6.332, 1.3, 5.227], [2.302, 0.683, 15.856], [5.314, 8.679, 8.434], [4.929, 1.329, 6.081], [4.865, 1.897, 12.035], [7.262, 3.494, 10.329], [2.153, 4.13, 13.025], [9.841, 3.925, 6.954], [5.611, 3.75, 10.396], [9.525, 1.962, 14.43], [2.009, 5.193, 9.757], [1.359, 10.039, 5.474], [8.41, 9.022, 7.421], [3.289, 8.158, 5.654], [5.456, 6.79, 6.45], [7.934, 4.392, 11.473], [3.045, 9.826, 7.666], [9.927, 9.384, 6.992], [4.384, 6.59, 10.036], [8.284, 3.799, 7.416], [3.079, 2.798, 10.152], [8.218, 7.976, 13.676], [10.483, 0.13, 6.119], [9.482, 7.413, 12.792], [7.74, 1.018, 6.001], [6.879, 6.454, 7.145], [4.402, 2.863, 6.161], [0.426, 1.409, 6.989], [1.168, 3.624, 11.689], [3.821, 6.833, 6.433], [3.861, 0.31, 5.39], [3.635, 4.209, 12.248], [2.213, 2.935, 14.141], [8.003, 7.577, 6.816], [0.567, 2.962, 7.38], [3.082, 6.84, 7.911], [1.648, 3.62, 10.134], [7.867, 2.301, 6.988], [8.279, 9.181, 9.013], [9.19, 0.723, 5.248], [6.716, 6.516, 8.764], [3.444, 5.372, 5.806], [4.472, 10.071, 8.44], [1.948, 3.514, 6.806], [9.533, 2.491, 15.933], [4.306, 10.495, 9.936], [2.856, 9.693, 6.036], [8.419, 10.424, 18.522], [7.484, 1.931, 10.475], [3.349, 5.761, 9.063], [6.487, 8.143, 10.701], [6.172, 4.858, 15.143], [8.104, 3.951, 9.007], [0.556, 2.949, 8.998], [3.469, 4.04, 6.756], [0.378, 1.14, 13.999], [7.447, 10.14, 6.783], [9.335, 3.185, 13.351], [4.304, 3.198, 11.194], [2.925, 0.61, 13.338], [1.942, 1.342, 14.468], [9.454, 5.8, 13.028], [3.98, 4.497, 8.261], [5.157, 0.792, 7.614], [5.222, 9.988, 12.569], [7.927, 9.946, 11.583], [4.523, 0.784, 13.273], [7.414, 4.981, 6.72], [8.058, 8.683, 10.601], [9.167, 7.676, 11.165], [7.977, 6.694, 19.478], [1.321, 7.962, 17.74], [8.075, 1.595, 19.503], [4.73, 5.444, 14.797], [9.726, 8.033, 15.926], [7.858, 7.864, 17.865], [5.57, 0.751, 17.561], [4.806, 8.389, 17.7], [6.763, 5.898, 16.321], [9.934, 2.481, 19.794], [2.922, 9.786, 23.567], [7.368, 9.69, 16.142], [2.92, 3.101, 22.042], [2.843, 4.315, 18.419], [6.419, 8.35, 22.047], [7.786, 7.684, 15.793], [4.67, 6.947, 21.561], [8.544, 5.068, 18.464], [9.921, 9.782, 23.572], [8.17, 9.469, 21.755], [2.919, 1.725, 23.514], [9.883, 7.758, 19.761], [4.654, 3.324, 18.14], [4.672, 0.436, 23.139], [6.518, 9.58, 18.285], [10.051, 3.972, 17.394], [2.92, 6.976, 23.517], [1.17, 9.469, 21.752], [1.173, 6.948, 21.56], [5.903, 8.076, 14.888], [1.17, 4.219, 21.749], [6.42, 3.102, 22.042], [8.171, 0.435, 23.14], [2.918, 4.534, 23.568], [8.169, 6.949, 21.561], [3.961, 5.907, 17.57], [4.669, 1.698, 21.558], [8.171, 5.685, 23.14], [1.173, 1.697, 21.556], [9.92, 3.101, 22.041], [1.377, 2.909, 17.785], [6.422, 4.53, 23.571], [7.901, 2.655, 17.797], [4.67, 5.685, 23.143], [8.172, 1.697, 21.557], [4.482, 7.12, 15.95], [1.171, 5.685, 23.14], [9.921, 6.972, 23.515], [1.312, 1.594, 19.311], [4.671, 4.22, 21.754], [6.231, 3.502, 16.006], [9.92, 8.351, 22.046], [6.32, 0.372, 19.875], [4.674, 9.472, 21.75], [9.92, 1.721, 23.51], [6.179, 5.7, 19.318], [2.922, 8.352, 22.045], [4.753, 1.632, 19.336], [1.171, 0.436, 23.138], [6.373, 8.152, 19.908], [4.544, 6.999, 19.352], [0.744, 10.558, 18.237], [6.42, 9.779, 23.576], [6.503, 2.984, 19.886], [9.921, 4.532, 23.569], [2.904, 2.902, 19.94], [6.541, 4.154, 18.052], [0.903, 5.218, 18.538], [1.332, 6.927, 19.441], [6.422, 1.72, 23.509], [8.171, 4.22, 21.752], [6.418, 6.971, 23.517], [2.818, 7.946, 15.484], [6.966, 9.743, 13.832], [6.118, 0.425, 10.851], [0.91, 6.87, 15.137], [3.142, 0.524, 19.011], [9.893, 8.99, 17.83], [3.028, 5.656, 19.875], [1.811, 5.523, 13.65], [8.23, 0.999, 14.234], [2.633, 9.706, 17.359], [6.992, 1.471, 16.078], [5.456, 1.012, 14.539], [7.206, 4.752, 13.915], [0.382, 7.954, 13.275], [10.356, 5.206, 16.024], [3.11, 7.891, 12.48], [10.16, 1.056, 11.218], [2.948, 8.2, 19.901]]}, "run_times": ["melt and quench of 2 cells with the learned potential PET-MAD, 64 runs (162 atoms): 2,003 to 5,338 s each on 4 vCPUs (AMD EPYC, Intel Xeon).", "r²SCAN relaxation, 128 runs (162 atoms): 145 to 901 s each on 16 vCPUs (AMD EPYC, Intel Xeon).", "HSE06 single point, 4 runs (162 atoms): 586 to 920 s each on 16 vCPUs (AMD EPYC, Intel Xeon)."]}